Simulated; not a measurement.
{"subject": "A step of wet etching: the Sn–O bond of Sn(OH)₃–OSn(OH)₂CH₃, attacked in water by water, with 3 further water molecules", "context": "The cluster is a free molecule that stands for one site of a tin-oxo resist, with no lattice to hold it. A metal starts with at most four neighbours here, fewer than it has in many solids, and so may react far more easily than its film. Its levels include its uptake of water, which is taken to be fast, so they aren't like for like with a nonmetal's. It can take up only the case's own few waters, which it shares with any second metal, so it may still have too few. The etchant is met in rinses and every aqueous bath. Clusters and etchants are crossed systematically, so this needn't be a workable etch, and one step's rate isn't a film's etch rate.", "cluster_smiles": "[CH3][Sn]([OH])([OH])[O:2][Sn:1]([OH])([OH])[OH]", "etchant_smiles": "[OH2:3]", "numbered_atoms": "1 is the centre, 2 leaves it, and 3 or an atom like it attacks. Protons on N, O, S and halogens are free to move, so the names are of the starting forms.", "total_charge": 0, "method": {"search": "A learned potential (OrbMol-v2), with a correction for the solvent that we fitted to DFT, searched at random for the complexes, intermediates and saddles, with protons passing directly or by way of the other molecules. It kept only paths on which the named etchant breaks the named bond, though a water may bind the centre too, and which leave the cluster's other bonds whole. So an attack by another of the molecules, on another bond or on a capping group may be faster. It also left out structures with a further bridge to a metal, which can be much lower. Most of that search ran on a quicker network that we taught to copy the potential, which then refined the lowest. A second search tried more of the waters on each metal, and other ways of sharing them and their protons, at the minima and saddles of the likelier paths, and a third did so again at those that then seemed to decide the barrier. DFT converged those that seemed clearly lower, and ωB97M-V chose among them. B3LYP-D4 binds each of a metal's ligands about 10 kJ/mol more weakly than ωB97M-V. That, and its liking for H₃O⁺, were then allowed for in choosing those forms, the paths and the side wells. All structures are closed shells, so no path by way of radicals, or of the solid's own electrons and holes, was searched.", "structures_and_vibrations": "B3LYP-D4 in PySCF, in a C-PCM continuum of water with SMD's radii (but at least 2 Å for metals), then converged the lowest candidates, followed each saddle downhill to both its ends by relaxations in short steps, and gave the vibrations, by differences of its forces. Its basis is def2-SVP on H to F, and def2-TZVP on heavier atoms without the main groups' f functions, with diffuse functions on N, chalcogens and halogens. Every structure, vibration and energy here is from DFT or beyond. ", "energies": "Final energies are single points by PySCF, in the def2-TZVPD basis with density fitting, in SMD's continuum of water at 25 °C, with SMD18's radii for Br and I and at least 2 Å for each metal. Elements past Kr have def2's scalar-relativistic core potentials, and there is no other relativity, no spin–orbit coupling and no counterpoise correction. The second continuum is C-PCM, with 1.2 times the van der Waals radii (1.32 Å for H, and at least 2.4 Å for metals) and no surface tensions. The values in a vacuum are on the same structures. There most ions with two or more negative charges don't bind their last electrons, which only the basis holds in. CCSD(T) is a composite estimate of its basis limit in a vacuum, with ωB97M-V's solvation energy added: Hartree–Fock in quadruple zeta, MP2's correlation extrapolated from triple and quadruple zeta (both by PySCF), and Psi4's DLPNO-CCSD(T) less its local MP2 in triple zeta, with its normal cut-offs, but for a tight one on pairs and looser ones on triples. The bases are jun-cc-pV(n+d)Z for H, B to F and Al to Cl, cc-pwCVnZ for the d block, and aug-cc-pwCVnZ less its highest diffuse shell for the heavier p block, with core potentials from Cu on. The d block's outer cores and the heavier p block's d shells are correlated, and other cores are frozen. On 14 small reactions of ours, the local approximation was 0.014 eV (0.6% of their mean size) from canonical CCSD(T) on average, and at most 0.04 eV (3%), and bound every complex a little too weakly.", "charges_and_bond_orders": "Charges, Wiberg's bond orders (both in intrinsic atomic orbitals) and frontier levels are ωB97M-V's in SMD. Atoms are numbered by their lines in that point's own structure, and angles are in degrees.", "free_energies": "A free energy adds to each method's energy the zero-point and thermal terms of a rigid rotor and harmonic oscillator, with Grimme's free-rotor entropy for soft modes, at 1 mol/L. Each state is the lowest arrangement that was found for it, with no symmetry number or entropy of conformers, so values are for one bond. Changes of conformer and of hydrogen bonds, the moves of protons away from an intermediate's centre or within the reactants' and products' complexes, and a metal's uptake of water are all taken to be fast.", "barriers_and_rates": "The barrier is the largest rise in free energy along the path, from the separate reactants, their complex, or any intermediate that is reached before that rise's top. B3LYP-D4, with estimated thermal terms, judges which minima off the path are so reached. But where such a minimum seemed deep enough to raise the barrier, and its way in lay within about 30 kJ/mol of that top, ωB97M-V at 25 °C settles it for all methods. Every method's barrier is along the path that is lowest by ωB97M-V, which needn't be its own lowest. Rates are Eyring's, with no tunnelling or recrossing. The continuum is that of pure water at 25 °C at every temperature, which is a rough stand-in for a hot or concentrated bath, and its own entropy is counted in the energy. Bringing molecules together costs a gas's entropy here, so a barrier from the separate reactants probably grows too fast with temperature, by roughly 15 kJ/mol in 100 K, and these rates give no reliable activation energy."}, "known_errors": "These calculations missed their check against measurements, in every method. On 31 measured rates of molecules in water, ωB97M-V's barriers are 13 kJ/mol (17%) off on average, which is over a hundredfold in rate. It orders 49 of 53 clearly different pairs of molecules' rates rightly, but its differences are about as far off as the measured ones are large. Against 19 etch rates of Si, Ge and their compounds, each taken as one site's barrier, it's 27 kJ/mol (30%) off, and orders only 16 of 21 clear pairs rightly, so it doesn't predict selectivities. Its 22 activation energies are 30 kJ/mol (51%) too low on average. No molecule tested an oxidation, fluoride's attack on Si, or any bond of Si or Ge but Si–O, and nothing tested HfO₂, ZrO₂, a low-k film or any III–V compound but AlN. For metals, ωB97M-V's barriers are 15 kJ/mol (29%) too low on average for eight exchanges on dissolved Al and Ga. Against nine etch rates of metals' oxides they are 44 (54%) too low, and order only 8 of 14 clear pairs rightly. In our own tests, three new searches in place of the one, with an earlier and less thorough way of following them up, moved 102 barriers by 4 kJ/mol (6%) on average, 13 of them by over 10, and by at most 26. Converging and vibrating the structures again in a triple-zeta basis on every atom moved 21 smaller cases' barriers by 1.2 kJ/mol (1.4%) on average, and by at most 4. The forces leave out the grid's response. Adding it, on a finer grid, moved 34 structures' free energies by 0.3 kJ/mol on average (0.4% of a typical barrier), and by at most 3.", "separate_reactants": {"about": "The zero of every level is the cluster alone at 1 mol/L, and the etchant together with its waters at 13.8 mol/L, which is pure water's 55.3 shared among such clusters, each in the continuum. Its metal has taken up no more water there, so the other levels include any that it then binds.", "cluster": {"centre": "Sn6", "centre's_charge": 2.01, "centre's_neighbours": [{"atoms": "Sn6–O5", "group": "O(Sn), which leaves", "length_ang": 1.967, "bond_order": 0.71, "charge": -1.04, "hydrogen_bonds_accepted": 0}, {"atoms": "Sn6–O7", "group": "OH", "length_ang": 1.985, "bond_order": 0.7, "charge": -0.94, "hydrogen_bonds_accepted": 0, "angle_from_the_leaving_atom": 109}, {"atoms": "Sn6–O8", "group": "OH", "length_ang": 1.983, "bond_order": 0.7, "charge": -0.92, "hydrogen_bonds_accepted": 0, "angle_from_the_leaving_atom": 112}, {"atoms": "Sn6–O9", "group": "OH", "length_ang": 1.981, "bond_order": 0.7, "charge": -0.92, "hydrogen_bonds_accepted": 0, "angle_from_the_leaving_atom": 113}], "highest_filled_eV": -10.834, "lowest_empty_eV": -0.258}, "etchant_with_its_waters": {"molecules": "4 H₂O", "highest_filled_eV": -11.552}}, "mechanism": "hydrolysis, in which the metal's uptake of water isn't counted as a step of its own", "lowest_path_found": [{"point": "the reactants' complex", "molecules": "Sn₂CH₁₄O₉ + H₂O", "free_energy_at_25_C_kJ_per_mol": {"ωB97M-V": -49.7, "PBE0-D3(BJ)": -36.5, "r²SCAN-D4": -61.5, "LC-ωPBE-D3(BJ)": -43.2, "ωB97M-V in C-PCM": -53.8}, "energy_without_thermal_terms_by_ωB97M-V_kJ_per_mol": -123.9, "centre": "Sn6", "centre's_charge": 1.94, "centre's_neighbours": [{"atoms": "Sn6–O5", "group": "OH(Sn), which leaves", "length_ang": 2.21, "bond_order": 0.34, "charge": -0.84, "hydrogen_bonds_accepted": 0}, {"atoms": "Sn6–O7", "group": "OH", "length_ang": 2.055, "bond_order": 0.53, "charge": -0.89, "hydrogen_bonds_accepted": 1, "angle_from_the_leaving_atom": 85}, {"atoms": "Sn6–O8", "group": "OH", "length_ang": 2.035, "bond_order": 0.59, "charge": -0.97, "hydrogen_bonds_accepted": 0, "angle_from_the_leaving_atom": 91}, {"atoms": "Sn6–O9", "group": "OH₂", "length_ang": 2.24, "bond_order": 0.32, "charge": -0.74, "hydrogen_bonds_accepted": 0, "angle_from_the_leaving_atom": 85}, {"atoms": "Sn6–O11", "group": "OH", "length_ang": 2.038, "bond_order": 0.59, "charge": -0.97, "hydrogen_bonds_accepted": 0, "angle_from_the_leaving_atom": 169}, {"atoms": "Sn6–O13", "group": "OH", "length_ang": 2.055, "bond_order": 0.55, "charge": -0.93, "hydrogen_bonds_accepted": 1, "angle_from_the_leaving_atom": 80}]}, {"point": "saddle 1", "what": "Between the two ends of its descents, Sn6–O5 breaks.", "unstable_mode_per_cm": "83i", "that_mode_mostly_changes": ["O5–Sn6"], "free_energy_at_25_C_kJ_per_mol": {"ωB97M-V": -8.9, "PBE0-D3(BJ)": -1.3, "r²SCAN-D4": -21.6, "LC-ωPBE-D3(BJ)": -3.5, "ωB97M-V in C-PCM": -13.8}, "energy_without_thermal_terms_by_ωB97M-V_kJ_per_mol": -84.4, "centre": "Sn6", "centre's_charge": 1.96, "centre's_neighbours": [{"atoms": "Sn6–O5", "group": "OH(Sn), which leaves", "length_ang": 3.135, "bond_order": 0.05, "charge": -0.89, "hydrogen_bonds_accepted": 1}, {"atoms": "Sn6–O7", "group": "OH", "length_ang": 2.039, "bond_order": 0.6, "charge": -0.96, "hydrogen_bonds_accepted": 0, "angle_from_the_leaving_atom": 93}, {"atoms": "Sn6–O8", "group": "OH", "length_ang": 2.014, "bond_order": 0.63, "charge": -0.92, "hydrogen_bonds_accepted": 1, "angle_from_the_leaving_atom": 59}, {"atoms": "Sn6–O9", "group": "OH", "length_ang": 2.028, "bond_order": 0.59, "charge": -0.89, "hydrogen_bonds_accepted": 1, "angle_from_the_leaving_atom": 78}, {"atoms": "Sn6–O11", "group": "OH₂", "length_ang": 2.195, "bond_order": 0.36, "charge": -0.74, "hydrogen_bonds_accepted": 0, "angle_from_the_leaving_atom": 83}, {"atoms": "Sn6–O13", "group": "OH", "length_ang": 2.003, "bond_order": 0.65, "charge": -0.94, "hydrogen_bonds_accepted": 0, "angle_from_the_leaving_atom": 162}]}, {"point": "the products' complex", "molecules": "SnH₈O₆ + SnCH₈O₄", "free_energy_at_25_C_kJ_per_mol": {"ωB97M-V": -41.5, "PBE0-D3(BJ)": -27.8, "r²SCAN-D4": -51.8, "LC-ωPBE-D3(BJ)": -38.3, "ωB97M-V in C-PCM": -42.5}, "energy_without_thermal_terms_by_ωB97M-V_kJ_per_mol": -101.0, "centre": "Sn6", "centre's_charge": 1.96, "centre's_neighbours": [{"atoms": "Sn6–O5", "group": "OH(Sn), which leaves", "length_ang": 4.19, "bond_order": 0, "charge": -0.87, "hydrogen_bonds_accepted": 1}, {"atoms": "Sn6–O7", "group": "OH₂", "length_ang": 2.232, "bond_order": 0.31, "charge": -0.73, "hydrogen_bonds_accepted": 0}, {"atoms": "Sn6–O8", "group": "OH", "length_ang": 2.033, "bond_order": 0.59, "charge": -0.97, "hydrogen_bonds_accepted": 0}, {"atoms": "Sn6–O9", "group": "OH", "length_ang": 2.039, "bond_order": 0.58, "charge": -0.98, "hydrogen_bonds_accepted": 0}, {"atoms": "Sn6–O11", "group": "OH", "length_ang": 2.048, "bond_order": 0.54, "charge": -0.89, "hydrogen_bonds_accepted": 1}, {"atoms": "Sn6–O12", "group": "OH₂", "length_ang": 2.225, "bond_order": 0.32, "charge": -0.73, "hydrogen_bonds_accepted": 0}, {"atoms": "Sn6–O13", "group": "OH", "length_ang": 2.038, "bond_order": 0.58, "charge": -0.98, "hydrogen_bonds_accepted": 0}]}], "barrier": {"at_25_C_kJ_per_mol": {"ωB97M-V": 40.8, "PBE0-D3(BJ)": 35.2, "r²SCAN-D4": 39.9, "LC-ωPBE-D3(BJ)": 39.7, "ωB97M-V in C-PCM": 40.0}, "range_over_the_methods_kJ_per_mol": 5.6, "that_range_as_percent_of_ωB97M-V's_barrier": 14, "by_ωB97M-V_it_runs": "from the reactants' complex to saddle 1", "its_parts_by_ωB97M-V_kJ_per_mol": {"energy_in_a_vacuum": 29.1, "the_continuum": 10.4, "zero_point_energy": -0.2, "thermal_enthalpy": -2.0, "minus_T_times_entropy": 3.5}, "the_same_rise_by_the_structures'_B3LYP-D4_kJ_per_mol": 38.5}, "rates": [{"celsius": 25, "barrier_by_ωB97M-V_kJ_per_mol": 40.8, "log10_of_the_rate_per_second_in_pure_water": {"ωB97M-V": 5.6, "PBE0-D3(BJ)": 6.6, "r²SCAN-D4": 5.8, "LC-ωPBE-D3(BJ)": 5.8, "ωB97M-V in C-PCM": 5.8}}, {"celsius": 80, "barrier_by_ωB97M-V_kJ_per_mol": 41.6, "log10_of_the_rate_per_second_in_pure_water": {"ωB97M-V": 6.7, "PBE0-D3(BJ)": 7.5, "r²SCAN-D4": 6.8, "LC-ωPBE-D3(BJ)": 6.9, "ωB97M-V in C-PCM": 6.8}}, {"celsius": 160, "barrier_by_ωB97M-V_kJ_per_mol": 43.0, "log10_of_the_rate_per_second_in_pure_water": {"ωB97M-V": 7.8, "PBE0-D3(BJ)": 8.4, "r²SCAN-D4": 7.9, "LC-ωPBE-D3(BJ)": 7.9, "ωB97M-V in C-PCM": 7.9}}], "net_reaction": {"about": "That bond's reaction with the neutral reagent, between separate molecules in the continuum with no explicit water, each at 1 mol/L but for water, which is pure. Against eight measured equilibria, ωB97M-V's net reactions are 28 kJ/mol (109%) too favourable for the four in which HF replaces a borate's OH, and 6 (47%) off on average for the rest.", "smiles": "O + [CH3][Sn]([OH])([OH])[O][Sn]([OH])([OH])[OH] >> [CH3][Sn]([OH])([OH])[OH] + [OH][Sn]([OH])([OH])[OH]", "free_energy_at_25_C_kJ_per_mol": {"ωB97M-V": -7.1, "PBE0-D3(BJ)": -5.4, "r²SCAN-D4": -4.8, "LC-ωPBE-D3(BJ)": -6.7, "CCSD(T)": -2.0, "ωB97M-V in C-PCM": -2.3}, "energy_without_thermal_terms_by_ωB97M-V_kJ_per_mol": 26.0}, "starts_in_the_search": 12805, "series": ["Sn(OH)–OSn(OH)₂CH₃, with OH or CH₃ on the centre, in which what changes is the number of CH₃ groups on the centre", "Sn(OH)₃–OSn(OH)₂CH₃ with each etchant"], "structures_ang": {"the separate cluster": ["C 1.131 -0.032 -2.903", "Sn -0.026 0.594 -1.240", "O 0.807 1.828 0.129", "O -1.703 1.560 -1.751", "O -0.680 -0.876 -0.050", "Sn -0.523 -1.006 1.907", "O 0.363 0.633 2.590", "O 0.402 -2.670 2.458", "O -2.261 -1.334 2.800", "H 0.543 -0.776 -3.456", "H 2.060 -0.470 -2.515", "H 1.336 0.851 -3.522", "H 1.737 2.027 -0.071", "H -2.238 1.785 -0.972", "H 0.610 1.175 1.798", "H 1.297 -2.720 2.083", "H -2.856 -0.569 2.715"], "the reactants' complex": ["C -1.424 -2.880 -2.117", "Sn -1.143 -1.315 -0.708", "O -1.725 -1.109 1.211", "O -2.463 0.185 -1.184", "O 0.454 0.008 -0.851", "Sn 1.541 1.101 0.733", "O 1.768 -0.741 1.616", "O 3.304 0.820 -0.243", "O -0.445 1.170 1.769", "O 0.517 -2.574 0.322", "O 2.190 2.205 2.318", "O -1.829 2.585 -0.039", "O 0.885 2.691 -0.392", "H -0.454 -3.074 -2.593", "H -2.170 -2.548 -2.851", "H -1.772 -3.764 -1.566", "H -1.416 -1.848 1.760", "H -2.682 0.192 -2.129", "H 1.489 -0.718 2.545", "H 3.415 1.490 -0.936", "H -0.912 0.285 1.722", "H 1.123 -3.007 -0.300", "H -1.053 1.773 1.249", "H 3.154 2.302 2.274", "H 0.281 0.657 -1.555", "H -0.904 2.764 -0.339", "H -2.091 1.759 -0.521", "H 1.079 -1.922 0.873", "H 1.284 3.513 -0.068"], "saddle 1": ["C -1.471 -2.783 -2.390", "Sn -1.004 -1.313 -0.928", "O -0.620 -1.815 1.006", "O -2.725 -0.456 -0.211", "O -0.256 0.501 -1.419", "Sn 1.427 1.640 0.969", "O 2.792 2.512 -0.268", "O -0.180 2.629 0.266", "O 2.333 -0.145 0.645", "O 1.314 -1.814 -1.145", "O 0.068 0.396 2.163", "O -2.325 1.487 1.671", "O 1.926 2.477 2.718", "H -1.184 -3.762 -1.984", "H -0.893 -2.554 -3.295", "H -2.549 -2.743 -2.590", "H 0.087 -2.476 1.070", "H -3.282 -0.115 -0.927", "H 2.536 3.426 -0.470", "H -0.437 2.091 -0.516", "H 3.237 0.023 0.328", "H 1.763 -1.229 -0.460", "H -2.536 0.789 0.995", "H -0.845 0.808 2.175", "H 0.513 0.430 -2.008", "H -1.759 2.117 1.173", "H -0.113 -0.519 1.758", "H 1.546 -2.728 -0.917", "H 2.636 3.126 2.590"], "the products' complex": ["C -1.772 1.100 -3.744", "Sn -1.074 -0.113 -2.147", "O 0.844 -0.722 -1.840", "O -1.635 -1.987 -2.752", "O -2.041 -0.244 -0.360", "Sn 1.263 -0.118 2.212", "O 0.998 -1.625 0.588", "O 0.706 -1.711 3.347", "O 3.270 -0.467 2.133", "O -0.248 1.810 -1.125", "O 1.439 1.319 0.763", "O -0.897 0.290 1.874", "O 1.174 1.161 3.796", "H -2.392 1.900 -3.319", "H -2.357 0.468 -4.425", "H -0.898 1.523 -4.257", "H 1.476 0.015 -1.879", "H -1.245 -2.681 -2.198", "H 0.959 -1.266 -0.364", "H 0.743 -1.472 4.287", "H 3.499 -1.237 2.678", "H -0.935 2.400 -0.777", "H -1.453 -0.116 2.559", "H 2.334 1.321 0.388", "H 0.211 -2.184 0.700", "H -1.323 0.049 0.975", "H -2.549 -1.070 -0.306", "H 0.393 1.622 -0.355", "H 1.511 2.036 3.547"]}, "run_times": ["search by a learned potential (OrbMol-v2) plus a model of solvation (29 atoms): 554 s on 32 vCPUs (Intel Xeon).", "convergence of saddles, with the descents to their ends, by B3LYP-D4 in C-PCM water, in PySCF (29 atoms): 968 s on 16 vCPUs (Intel Xeon).", "relaxation of the lowest candidates by B3LYP-D4 in C-PCM water, in PySCF, 3 runs (29 atoms): 555 to 761 s each on 16 vCPUs (AMD EPYC).", "search by a learned potential (OrbMol-v2) plus a model of solvation, 6 runs (11 to 29 atoms): 76 to 880 s each on 16 vCPUs (AMD EPYC).", "vibrations by B3LYP-D4 in C-PCM water, in PySCF, 3 runs (29 atoms): 620 to 879 s each on 32 vCPUs (AMD EPYC, Intel Xeon).", "def2-TZVPD single points in PySCF, in four functionals in SMD water, and in ωB97M-V also in C-PCM and a vacuum, 4 runs (29 atoms): 783 to 1,163 s each on 8 vCPUs (AMD EPYC, Intel Xeon).", "relaxation of the lowest candidates by B3LYP-D4 in C-PCM water, in PySCF (17 atoms): 384 s on 8 vCPUs (AMD EPYC).", "vibrations by B3LYP-D4 in C-PCM water, in PySCF (17 atoms): 332 s on 16 vCPUs (AMD EPYC).", "relaxation of the lowest candidates by B3LYP-D4 in C-PCM water, in PySCF, 4 runs (3 to 12 atoms): 17 to 133 s each on 4 vCPUs (AMD EPYC).", "vibrations by B3LYP-D4 in C-PCM water, in PySCF, 4 runs (3 to 12 atoms): 7 to 235 s each on 4 vCPUs (AMD EPYC, Intel Xeon).", "search by a learned potential (OrbMol-v2) plus a model of solvation, 2 runs (3 to 9 atoms): 10 to 143 s each on 4 vCPUs (AMD EPYC).", "def2-TZVPD single points in PySCF, in four functionals in SMD water, and in ωB97M-V also in C-PCM and a vacuum, 5 runs (3 to 17 atoms): 18 to 413 s each on 4 vCPUs (AMD EPYC, Intel Xeon)."]}